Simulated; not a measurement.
{"formula": "C15H10N2S", "space_group": "P-1", "property": "effective masses", "method": {"name": "r²SCAN+rVV10 without spin–orbit coupling or phonons, as the bare bands' conductivity masses, averaged over each edge's carriers at 300 K", "program": "The DFT code and BoltzTraP2 26.3.1"}, "notes": ["A carrier's mass is the harmonic mean over directions.", "The distance to the next band is the least at one k-point, among the states within 0.1 eV of the edge.", "A density-of-states mass gives the effective density of states at 300 K, and can lie under the conductivity mass where a band isn't parabolic.", "Coordinates of k are in the reciprocal axes of the conventional cell.", "The remaining notes are on the crystal's structure and ground state.", "In a crystal of molecules, the gap in r²SCAN+rVV10 was typically 35 to 45% narrower than by G₀W₀ in our tests."], "caution": "Some of these results are doubtful; see the notes after them.", "structure": {"cell": {"a": 3.755, "b": 12.074, "c": 13.315, "alpha": 74, "beta": 83.77, "gamma": 84.54}, "sites": [["C", "2i", -0.0037, 0.3084, 0.2067], ["C", "2i", 0.008, 0.1534, 0.124], ["C", "2i", 0.0722, 0.192, 0.2104], ["C", "2i", 0.1272, 0.7727, 0.9652], ["C", "2i", 0.1353, 0.6172, 0.8826], ["C", "2i", 0.197, 0.6568, 0.9678], ["C", "2i", 0.2121, 0.0999, 0.2931], ["C", "2i", 0.2466, 0.9929, 0.2706], ["C", "2i", 0.2763, 0.6871, 0.3986], ["C", "2i", 0.3152, 0.5775, 0.383], ["C", "2i", 0.3053, 0.118, 0.3859], ["C", "2i", 0.3829, 0.7818, 0.3171], ["C", "2i", 0.4296, 0.3452, 0.7929], ["C", "2i", 0.4602, 0.5607, 0.2873], ["C", "2i", 0.4666, 0.2349, 0.7785], ["H", "2i", 0.0424, 0.3394, 0.273], ["H", "2i", 0.1781, 0.8039, 0.0309], ["H", "2i", 0.1915, 0.5265, 0.8867], ["H", "2i", 0.1599, 0.7012, 0.4726], ["H", "2i", 0.2328, 0.504, 0.4461], ["H", "2i", 0.3021, 0.5969, 0.0364], ["H", "2i", 0.306, 0.3561, 0.8672], ["H", "2i", 0.3666, 0.163, 0.8402], ["H", "2i", 0.3876, 0.891, 0.4113], ["H", "2i", 0.4895, 0.4747, 0.2758], ["N", "2i", 0.3455, 0.8912, 0.3364], ["N", "2i", 0.3846, 0.1377, 0.4608], ["S", "2i", 0.1223, 0.0058, 0.1449]], "relaxed_in": "r²SCAN+rVV10", "starting_structure": "a measured one from the Crystallography Open Database"}, "values": {"electron_mass_mₑ": 2.9, "electron_masses_by_direction_mₑ": {"at 3° from c": 1.6, "at 4° from the normal to the bc plane": 3.0, "at 2° from the normal to the ac plane": 16}, "electron_density_of_states_mass_mₑ": 2.8, "effective_density_of_conduction_states_at_300_K_per_cm3": 1.2e+20, "conduction_bottom_at": "zone-boundary point k = (0.5, 0, 0)", "distance_to_the_next_conduction_band_eV": 0.08, "hole_mass_mₑ": 14, "hole_masses_by_direction_mₑ": {"at 30° from [1−11]": 8.6, "at 17° from [110]": 16, "at 18° from [10−1]": 26}, "hole_density_of_states_mass_mₑ": 7.4, "effective_density_of_valence_states_at_300_K_per_cm3": 5e+20, "valence_top_at": "zone-boundary point k = (0, 0, 0.5)", "distance_to_the_next_valence_band_eV": 0.03}, "ground_state": {"method": "r²SCAN+rVV10", "program": "dft", "energy_above_hull_meV_per_atom": 227, "magnetic_order": "none"}, "notes_on_the_results": {"notes": ["The remaining notes are on the crystal's structure and ground state.", "Its volume ends 7% smaller than in the measured structure from which it began. The calculation leaves out thermal and zero-point expansion."], "on_the_method": {"known_error": "We have no test on crystals of molecules or on bands as narrow as its holes', whose masses depend strongly on the functional, and whose real carriers often hop as small polarons."}}, "run_times": {"this_property": ["r²SCAN+rVV10 single point with band energies, 5 runs (56 atoms, 20 k-points): from 12 s (bands at 55 k-points) to 1.9 min (bands at 320 k-points) on 16 vCPUs, summing to 4.3 min.", "BoltzTraP2, band interpolation and Boltzmann transport (56 atoms, 5 bands, 440 irreducible k-points): 6 s on 4 vCPUs (AMD EPYC).", "Together these used 69 vCPU-minutes."]}}